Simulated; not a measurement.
{"formula": "KNiIO6", "space_group": "P312", "property": "lattice thermal conductivity", "of": {"temperature_K": 600}, "method": {"name": "the phonons' Boltzmann equation with three-phonon, four-phonon and isotope scattering, and wave-like tunnelling between branches, on forces from r²SCAN", "program": "The DFT code, phono3py 4.13 and FourPhonon 1.3, with our own scripts for the force constants", "known_error": "In our test of r²SCAN near 300 K on 44 crystals that are bonded in three dimensions, it lay typically 13% above single crystals' measured values and 50% above polycrystals', and one in ten was off by a factor of 2."}, "notes": ["The crystal is taken as perfectly ordered, and any mixing of its elements on one kind of site, as in a solid solution, would usually lower the conductivity, and greatly if their masses differ widely.", "The conductivity is a mean over directions, for the perfect lattice as it is at 0 K, whether or not that survives to this temperature.", "The force constants were fitted to the forces in 158 randomly displaced supercells, with Born charges found by perturbation theory with r²SCAN.", "The strongest bonds set the cubic forces' share, which says little of a loosely held atom.", "The carriers' medians are weighted by the heat that each mode carries, and that of the free path needn't be the product of the other two. These medians follow whichever modes still carry the heat, so more scattering can raise them.", "The carriers' speed along a direction is only its part that way, and the figures that name no direction are of the mean.", "Branches are counted from the lowest at each wavevector.", "The phonons' mesh has 1,089 wavevectors, and a listed mode's share of the heat is that of all its equivalent wavevectors together. The modes nearest Γ also stand for the longer waves that the mesh misses, so their shares, and those of the lowest frequencies, depend on the mesh. The four-phonon rates are sampled at random, so the lifetime and share of a mode that is scattered mostly that way can be far off.", "Tunnelling between branches is in the conductivity, and is left out of the shares of the heat and of the medians.", "Wavevectors q are in the reciprocal axes of the conventional cell.", "The values leave out spin–orbit coupling.", "The remaining notes are on the crystal's structure and ground state.", "The gap in r²SCAN is typically 20 to 30% too narrow, by our tests."], "values": {"conductivity_W_per_m_K": 4.2, "conductivity_by_axis_W_per_m_K": {"a": 6.0, "b": 6.0, "c": 0.8}, "isotopically_pure_conductivity_W_per_m_K": 4.3, "conductivity_in_100_nm_grains_W_per_m_K": 3.5, "conductivity_by_axis_within_one_100_nm_grain_W_per_m_K": {"a": 5.0, "b": 5.0, "c": 0.67}, "frequency_below_which_heat_is_carried_in_100_nm_grains_cm-1": {"50%": 92, "90%": 321}, "percent_of_heat_by_the_lowest_three_branches_in_100_nm_grains": 58, "lattice_thermal_diffusivity_mm2_per_s": 1.6, "isochoric_heat_capacity_MJ_per_m3_K": 2.63, "heat_carriers": {"median_free_path_nm": 11, "median_speed_km_per_s": 3.0, "median_lifetime_ps": 3.7, "percent_of_heat_capacity_that_carries_half_the_heat": 2.7}, "heat_carriers_along_the_best_direction": {"median_speed_km_per_s": 2.5, "median_lifetime_ps": 3.7, "percent_of_heat_capacity_that_carries_half_the_heat": 1.7}, "heat_carriers_along_the_worst_direction": {"median_speed_km_per_s": 1.8, "median_lifetime_ps": 6.0, "percent_of_heat_capacity_that_carries_half_the_heat": 0.26}, "frequency_below_which_heat_is_carried_cm-1": {"50%": 86, "90%": 318}, "percent_of_heat_by_frequency_cm-1": {"0 to 50": 22, "50 to 100": 40, "100 to 150": 10, "150 to 200": 9, "200 to 250": 6, "250 to 300": 2, "300 to 350": 6, "over 350": 4}, "percent_of_heat_by_branch": {"1": 15, "2": 24, "3": 25, "4": 3, "5": 5, "6": 3, "7 to 27": 25}, "modes_that_carry_the_most_heat": [{"branch": 3, "at": "q = (1/11, 0, 0)", "equivalent_wavevectors": 6, "frequency_cm-1": 48, "speed_km_per_s": 6.6, "lifetime_ps": 18, "percent_of_heat": 6.6}, {"branch": 2, "at": "q = (1/11, 0, 0)", "equivalent_wavevectors": 6, "frequency_cm-1": 26, "speed_km_per_s": 3.6, "lifetime_ps": 34, "percent_of_heat": 3.5}, {"branch": 3, "at": "q = (1/11, 0, 1/9)", "equivalent_wavevectors": 12, "frequency_cm-1": 50, "speed_km_per_s": 6.3, "lifetime_ps": 5.8, "percent_of_heat": 3.2}, {"branch": 2, "at": "q = (1/11, 0, 1/9)", "equivalent_wavevectors": 12, "frequency_cm-1": 29, "speed_km_per_s": 3.4, "lifetime_ps": 15, "percent_of_heat": 2.4}, {"branch": 3, "at": "q = (1/11, 1/11, 0)", "equivalent_wavevectors": 6, "frequency_cm-1": 79, "speed_km_per_s": 5.8, "lifetime_ps": 8.0, "percent_of_heat": 1.6}, {"branch": 2, "at": "q = (1/11, 1/11, 1/9)", "equivalent_wavevectors": 6, "frequency_cm-1": 45, "speed_km_per_s": 3.4, "lifetime_ps": 24, "percent_of_heat": 1.6}, {"branch": 3, "at": "q = (2/11, −1/11, 1/9)", "equivalent_wavevectors": 6, "frequency_cm-1": 77, "speed_km_per_s": 5.4, "lifetime_ps": 8.2, "percent_of_heat": 1.3}, {"branch": 3, "at": "q = (2/11, 0, 1/9)", "equivalent_wavevectors": 12, "frequency_cm-1": 93, "speed_km_per_s": 5.3, "lifetime_ps": 4.1, "percent_of_heat": 1.2}], "heat_capacity_weighted_anharmonic_linewidth_percent_of_frequency": 2.1, "cubic_forces_at_classical_thermal_displacements_percent_of_harmonic": 19, "four_phonon_percent_of_heat_carrying_phonons_scattering": 17, "tunnelling_percent_of_conductivity": 5}, "structure": {"cell": {"a": 4.954, "c": 6.076}, "sites": [["K", "1a", 0, 0, 0], ["Ni", "1d", "1/3", "2/3", 0.5], ["I", "1f", "2/3", "1/3", 0.5], ["O", "6l", 0.0028, 0.3769, 0.6733]], "relaxed_in": "r²SCAN", "starting_structure": "a calculated one from the Materials Project"}, "ground_state": {"method": "r²SCAN", "program": "dft", "energy_above_hull_meV_per_atom": 0, "magnetic_order": "none"}, "notes_on_the_results": {"notes": ["The conductivity would be 23% higher without four-phonon scattering, and 1% lower in the relaxation-time approximation.", "Our own correction for the longest sound waves, which phono3py's mesh samples poorly, gives 8% of the conductivity.", "The grains' walls are taken to scatter every phonon. The conductivity in grains includes 0.23 W/(m K) of tunnelling, which was calculated again with the walls' scattering added to the modes' widths. The values by axis within one grain include tunnelling.", "Tunnelling isn't calculated again for the mean values without four-phonon scattering and with one isotope of each element, but is held at 0.23 W/(m K).", "By the fitted force constants, the lowest optical mode at Γ is 107 cm⁻¹, moving the atoms mostly perpendicular to c, with 88% of its kinetic energy on K; and the lowest mode of the waves that double the cell, at A, is 38 cm⁻¹, moving the atoms mostly perpendicular to c, with 45% of its kinetic energy on I, 34% on O and 21% on Ni. Under 40 cm⁻¹ the fit can be off by tens of cm⁻¹, and can hide a weak instability. A mode can be low because its atoms are heavy, so these shares needn't show which atom is held most loosely.", "A separate calculation of its harmonic spectrum, by frozen waves, found no imaginary mode at its own wavevectors."]}, "run_times": {"this_property": ["Drawing of randomly displaced supercells: 2 s on 4 vCPUs (AMD EPYC).", "r²SCAN single point, 106 runs: from 7 s (45 atoms, 12 k-points) to 20 s (45 atoms, 3×3×3 k-mesh) on 16 vCPUs (AMD EPYC), summing to 20 min.", "r²SCAN single point, 56 runs: from 14 s (27 atoms, 12 k-points) to 26 s (27 atoms, 3×3×3 k-mesh) on 4 vCPUs (AMD EPYC), summing to 19 min.", "r²SCAN DFPT permittivity and Born charges with their ground state (9 atoms, 150 k-points, further k-points of its own for the field's response): 10 s on 16 vCPUs (AMD EPYC).", "phono3py and FourPhonon, phonon Boltzmann transport with three-phonon scattering and randomly sampled four-phonon processes, after a fit of force constants to given forces (9 atoms, 1,089 three-phonon q-points): 4.2 min on 16 vCPUs (AMD EPYC).", "Together these used 7.8 vCPU-hours."]}}